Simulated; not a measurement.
{"formula": "Rb2Na4Co2O5", "space_group": "P4_2/mnm", "property": "altermagnetism and spin splitting", "method": {"name": "r²SCAN+U (U = 2.3 eV on Co)", "program": "dft", "known_error": "Its classing of a given order agreed with a second analysis for all 137 antiferromagnets in our tests, so it is as sure as the calculated order and structure."}, "notes": ["The remaining notes are on the crystal's structure and ground state.", "In our tests on oxides, the gap in r²SCAN with a U missed measured ones by 0.5 eV on average, and was about as often too wide as too narrow.", "r²SCAN+U can choose the wrong magnetic order, or give one to a crystal that really has none."], "values": {"is_altermagnet": false, "largest_spin_moment_within_a_sphere_μB": 2.32, "best_other_order_less_best_altermagnet_meV_per_magnetic_atom": -63}, "structure": {"cell": {"a": 6.44, "c": 10.134}, "sites": [["Rb", "4f", 0.304, 0.304, 0], ["Na", "4d", 0, 0.5, 0.25], ["Na", "4e", 0, 0, 0.2234], ["Co", "4g", 0.2098, 0.7902, 0], ["O", "2a", 0, 0, 0], ["O", "8j", 0.2213, 0.2213, 0.3322]], "relaxed_in": "r²SCAN+U (U = 2.3 eV on Co)", "starting_structure": "a measured one from the Crystallography Open Database"}, "ground_state": {"method": "r²SCAN+U", "program": "dft", "energy_above_hull_meV_per_atom": 0, "magnetic_order": "antiferromagnetic"}, "notes_on_the_results": {"notes": ["In the calculated order, spins are opposed in all of the Co–Co pairs at 3.82 Å and in all at 4.61 Å. The real crystal's pattern can be another.", "It isn't an altermagnet, since an inversion takes one spin's atoms to the other's, which makes the two spins' bands the same at every k-point. Of the orders that were searched, the best altermagnet lies 63 meV per Co higher. That compares the best order of each sort on the structure and k-points of the search's rougher runs, and so leaves out what each gains by relaxing."]}}